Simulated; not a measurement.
{"formula": "Ag2CdGeTe2Se2", "space_group": "C2", "property": "point defect", "of": {"defect": "Te vacancy"}, "method": {"name": "r²SCAN+rVV10 supercell at one k-point, searched from several starting structures in PBEsol, corrected for its size, and set against HSE06's band edges", "program": "VASP 6.6.1, with our DFT code for the band edges and the permittivity, and pydefect 0.10.1 for the correction", "known_error": "Seven anion vacancies' levels were 0.6 eV from measured ones on average; formation energies were 0.5 eV off for Schottky and Frenkel pairs, nearly all in halides, and a like calculation of neutral oxygen vacancies was 0.8 eV off."}, "notes": ["Charges from +2 to 0 were calculated, in a supercell of 48 atoms whose images lie 11.5 Å apart. There, at one mean-value k-point, away from Γ, VASP relaxed seven defect structures with PBEsol, and then, with r²SCAN+rVV10, the best at each charge that the defect held. A relaxation stops, often at its first step in the second functional, once it is predicted to gain under 4 meV more in the first or 8 meV in the second, and that gain is counted. One that runs out of steps may have up to 50 meV left. The size correction (after Kumagai and Oba) uses a static permittivity of 11.1 to 12.1 by axis, from our DFT code's perturbation theory with r²SCAN. That functional gives this crystal a direct gap of only 0.35 eV, so the permittivity is a rough one, from a coarse k-mesh that avoids the points of high symmetry.", "The remaining notes are on the crystal's structure and ground state.", "The ground state's two gaps alone don't show whether spin–orbit coupling has inverted the bands.", "r²SCAN+rVV10 puts Cu's and Ag's filled d levels too high, so such a compound's gap is typically 0.6 to 1.1 eV too narrow, and can close.", "With spin–orbit coupling a gap in r²SCAN+rVV10 is usually too narrow, unless the bands are inverted, so it needn't be nearer the real one than the gap without."], "caution": "Some of these results are doubtful; see the notes after them.", "structure": {"cell": {"a": 13.625, "b": 6.096, "c": 6.067, "beta": 115.02}, "sites": [["Ag", "4c", 0.2481, 0, 0.2837], ["Cd", "2a", 0, 0.5347, 0], ["Ge", "2b", 0, 0.0522, 0.5], ["Te", "4c", 0.1307, 0.7986, 0.8459], ["Se", "4c", 0.114, 0.2608, 0.3693]], "relaxed_in": "r²SCAN+rVV10", "starting_structure": "a calculated one from the Open Quantum Materials Database"}, "values": {"host_band_gap_eV": 0.8, "stable_charges": [0], "further_charges_may_be_stable": true, "transition_levels": [], "formation_energy_with_fermi_level_at_valence_band_top_eV": {"0": 1.73}, "formation_energy_with_fermi_level_in_mid_gap_eV": 1.73, "growth_for_these_energies": {"favours_the_defect": "most", "chemical_potentials_from_elements_at_0_K_eV": {"Te": 0.0}, "in_equilibrium_with": ["the phases into which the crystal would decompose, in its place", "elemental Te"]}}, "ground_state": {"method": "r²SCAN+rVV10", "program": "our DFT code", "energy_above_hull_meV_per_atom": 34, "magnetic_order": "none"}, "notes_on_the_results": {"notes": ["Aligned by the mean electrostatic potential, HSE06's valence-band top lies 0.31 eV below r²SCAN+rVV10's, and its conduction-band bottom 0.18 eV above r²SCAN+rVV10's, whose gap is 0.31 eV with the supercell's settings. These values leave out spin–orbit coupling, which narrows the ground state's gap by 0.11 eV. Unless it is said below, a deep level stays put while those edges move, so its depth changes by that edge's shift.", "The defect seems to be neutral at every Fermi level, with no level in the gap. It isn't known whether the defect can turn positive.", "At a charge of 0, its nearest Ge (at first 2.61 Å away) moves about 0.55 Å inwards, its 2 nearest Ag (at first 2.74 to 2.79 Å away) move by 0.4 to 0.8 Å outwards, and its nearest Cd (at first 2.84 Å away) moves about 0.8 Å outwards.", "At a charge of +2 it or the atoms near it can rearrange, but the best such structure that was found seems to miss being stable by 0.55 eV (which isn't settled) where it comes nearest: its nearest Ge (at first 2.61 Å away) moves about 0.3 Å outwards, its 2 nearest Ag (at first 2.74 to 2.79 Å away) move by 0.5 to 0.9 Å outwards, and its nearest Cd (at first 2.84 Å away) moves about 0.85 Å outwards.", "These energies put the crystal 34 meV per atom above its competing phases of other formulas, so it is taken as level with them, which narrows the chemical potentials' range or fixes them.", "No run was made at a negative charge, since the search stops where PBEsol shows no level of the defect's own for more electrons, so such a state isn't ruled out.", "This method gives each carrier all of its band edge's move from r²SCAN to HSE06, or none of it, though a carrier may really take a part. Carriers in a wide orbital are given all of it, which raises the calculated state by 0.6 eV at a charge of +2, and may be too much. So the energy at a charge of +2 turns on that, and isn't settled.", "These numbers aren't settled, and are only for information. With the Fermi level at the valence-band top, the formation energy came out at 2.28 eV at a charge of +2."]}, "run_times": {"this_property": ["Our DFT code, r²SCAN single point, 2 runs (8 atoms): 8 s (48 k-points) and 28 s (180 k-points) on 4 vCPUs (Intel Xeon 6975P-C).", "Our DFT code, r²SCAN single point with band energies, 2 runs (8 atoms, 96 k-points): 15 s (bands at 5 k-points) and 68 s (bands at 185 k-points) on 4 vCPUs (Intel Xeon 6975P-C).", "Our DFT code, HSE06 single point with band energies (8 atoms, 75 k-points, bands at 2 k-points): 2.5 min on 16 vCPUs (AMD EPYC).", "Our DFT code, HSE06 single point (8 atoms, 75 k-points): 2.0 min on 16 vCPUs (AMD EPYC).", "Our DFT code, r²SCAN single point with band energies (8 atoms, 75 k-points, bands at 4 k-points): 16 s on 4 vCPUs (AMD EPYC).", "Our DFT code, r²SCAN DFPT permittivity and Born charges with their ground state (8 atoms, 32 k-points): 2.2 min on 16 vCPUs (AMD EPYC).", "Our DFT code, r²SCAN DFPT Γ-point phonons with their ground state (8 atoms, 32 k-points): 26 s on 16 vCPUs (AMD EPYC).", "pydefect, finite-size charge corrections, 5 runs: 2 s each on 4 vCPUs (AMD EPYC), summing to 10 s.", "Its runs, timed or not, include those on the perfect crystal, and any on an element, but not those behind its hull of competing phases."]}}